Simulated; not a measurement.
{"series": "cyclo[C(C(CH2)(CH3))CHCHC(CH3)CHCH]*, on the clean faces of conductors", "what_changes": "the face", "about": "These values are gathered from the members' own records, and the series may have further members that aren't given here. A pair of members is compared in the methods that have both. The methods disagree on it if two put it in opposite orders, each by more than any stated margin, and it's otherwise too close to tell if one is within that margin. Signs are counted likewise. A percentage is null where the mean size is within the margin. Agreement between methods doesn't show that they're right.", "quantities": [{"quantity": "the energy of cyclo[C(C(CH2)(CH3))CHCHC(CH3)CHCH](g) → cyclo[C(C(CH2)(CH3))CHCHC(CH3)CHCH]*, in eV", "methods_and_checks": ["Plane-wave PAW DFT. rev-vdW-DF2 made the structures and vibrations, from starts that learned potentials proposed, and r²SCAN+rVV10, optB88-vdW and RPBE are single points on those structures. optB88-vdW is close kin to rev-vdW-DF2, so their agreement shows little, and RPBE has no dispersion, so it binds large fragments too weakly. A star marks what is adsorbed. Each fragment is alone in its cell on a clean face, where a film that grows is crowded and rough. Energies are electronic, with no zero-point energy unless they say so. Against 9 binding energies of H, O and small molecules on Ru, Rh and Ir, derived from measurements, the mean absolute error was 0.33 eV (29% of the mean size) in rev-vdW-DF2, 0.49 (43%) in r²SCAN+rVV10, 0.33 (29%) in optB88-vdW and 0.29 (25%) in RPBE. In rev-vdW-DF2, all of them were too strong. RPBE's error is mostly that of NH₃ and two alkanes, which it binds too weakly or not at all. In rev-vdW-DF2, 7 differences between them of over 0.2 eV (0.61 on average) were 25% off, and 100% had the right sign. So rev-vdW-DF2 missed our pass mark (0.2 eV and 25%, with differences under 50% off and 85% right in sign). Trends between faces are barely tested. No measured case had a halogen, a precursor or a large ligand, or was on Mo or a compound."], "members": [{"member": "Ru(0001)", "rev-vdW-DF2": -3.99, "r²SCAN+rVV10": -4.58, "optB88-vdW": -3.63, "RPBE": -1.13}, {"member": "Ru(10-11)", "rev-vdW-DF2": -4.19, "r²SCAN+rVV10": -4.74, "optB88-vdW": -3.93, "RPBE": -1.53}, {"member": "Ru(10-15)", "rev-vdW-DF2": -4.01, "r²SCAN+rVV10": -4.55, "optB88-vdW": -3.84, "RPBE": -1.7}], "agreement": {"margin": 0.05, "all methods but RPBE": {"on_each_member's_sign": {"agree": 3, "disagree": 0}, "on_each_pair's_order": {"agree": 2, "disagree": 0, "too_close_to_tell": 1}}, "all methods": {"on_each_member's_sign": {"agree": 3, "disagree": 0}, "on_each_pair's_order": {"agree": 1, "disagree": 1, "too_close_to_tell": 1}}, "r²SCAN+rVV10 against rev-vdW-DF2": {"on_each_member's_sign": {"agree": 3, "disagree": 0}, "on_each_pair's_order": {"agree": 2, "disagree": 0, "too_close_to_tell": 1}, "mean_difference": -0.56, "mean_absolute_difference_as_percent_of_the_mean_size": 13.8, "mean_absolute_difference_in_changes_between_members_as_percent_of_their_mean_size": 25.0}, "optB88-vdW against rev-vdW-DF2": {"on_each_member's_sign": {"agree": 3, "disagree": 0}, "on_each_pair's_order": {"agree": 2, "disagree": 0, "too_close_to_tell": 1}, "mean_difference": 0.263, "mean_absolute_difference_as_percent_of_the_mean_size": 6.5, "mean_absolute_difference_in_changes_between_members_as_percent_of_their_mean_size": 95.0}, "RPBE against rev-vdW-DF2": {"on_each_member's_sign": {"agree": 3, "disagree": 0}, "on_each_pair's_order": {"agree": 1, "disagree": 1, "too_close_to_tell": 1}, "mean_difference": 2.61, "mean_absolute_difference_as_percent_of_the_mean_size": 64.2, "mean_absolute_difference_in_changes_between_members_as_percent_of_their_mean_size": 275.0}}}]}